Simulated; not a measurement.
{"series": "one dangling bond's passivants (at H148, a dangling bond on Si, backed by two N and one O) in a stack of Si₄O₅N₂ on Si(001), by the passivant", "what_changes": "the passivant", "about": "These values are gathered from the members' own records, and the series may have further members that aren't given here. A pair of members is compared in the methods that have both. The methods disagree on it if two put it in opposite orders, each by more than any stated margin, and it's otherwise too close to tell if one is within that margin. Signs are counted likewise. A percentage is null where the mean size is within the margin. Agreement between methods doesn't show that they're right.", "quantities": [{"quantity": "the energy that passivation takes up, in eV, with atoms exchanged with their elements and the Fermi level at mid-gap in Si", "methods_and_checks": ["Plane-wave PAW DFT, with waves that fade out about a cutoff of 510 eV and end at 561, the one k-point (¼, ¼, ¼) and 0.01 eV of Gaussian smearing. The meta-GGA r²SCAN and the screened hybrid HSE06 each relaxed all the atoms, at a fixed lattice. The learned potential PET-MAD proposed the forms. Each defect is in its lowest held charge, and a group such as OH is whole unless a note says otherwise. A layer's band edges are calculated apart, in the same functional on a k-mesh, and lined up by the potential at its inner atoms. They are the bulk material's, and lack a thin layer's confinement, though a monolayer's are those of the lone sheet. A crystal's have r²SCAN's shift from spin–orbit coupling, which nothing else has, and a glass's lie in the tails of its bands. Against 10 measured activation energies of H₂'s reaction with dangling bonds and of the H's loss, with zero-point terms, HSE06 was 0.35 eV off on average (16% of their size). That missed our marks, but beat predicting no change between like cases. The others' mean misses were: HISS 0.36 eV (17%), r²SCAN 0.39 eV (18%). At the Si and Ge of a channel, its barriers counted from H₂ in the gas were on average 0.33 eV too low (21%), and its energies to free an H atom 0.48 eV too high (18%). Some of the measured barriers count from H₂ dissolved in the oxide, which could move that first error by 0.1 eV (6%) either way. Those are all in Si, SiGe, SiC or SiO₂, and no other material's, passivant's or step's energy was checked. r²SCAN's anharmonic X–H stretches were on average 2.6% from 12 measured ones, some of them on free surfaces. That failed our check, as it did no better between like cases than predicting no change. Against 10 measured levels of dangling bonds at Si and SiC under SiO₂, HSE06 was 0.58 eV off on average (28% of the gap). That failed our check, as it did no better between like cases than predicting no change. On Si its +1/0 levels were on average 0.31 eV too low (28%), and its 0/−1 levels 0.13 eV too high (12%). On SiC those of a C adatom over a second-layer C, which may not be the measured centre, were 2.01 eV too high (62%). Against 46 measured levels of main-group defects in bulk crystals, placed in the middle of such stacks' channels, HSE06 gave a value for 43, and was 0.13 eV off on average (7% of the gap). That missed our marks, but beat predicting no change between like cases. Against 24 measured levels of transition metals placed likewise, HSE06 was 0.18 eV off on average (13% of the gap). That passed our check. Against 9 measured levels in insulators, which are less surely assigned, HSE06 gave a value for 7, and was 0.54 eV off on average (8% of the insulator's calculated gap), mostly too low. That missed our marks, but beat predicting no change between like cases. Against 36 measured valence offsets at insulators, HSE06 was 0.73 eV off on average (36% of their size), mostly too low. That missed our marks, but beat predicting no change between like cases. HSE06's isotropic hyperfine couplings were a median of 22% from 9 measured ones. That missed our marks, but beat predicting no change between like cases."], "members": [{"member": "Al in place of the Si", "HSE06": -1.47, "HISS": -1.6, "r²SCAN": -1.45}, {"member": "As in place of the Si", "HSE06": 2.42, "HISS": 2.63, "r²SCAN": 2.56}, {"member": "B in place of the Si", "HSE06": -0.95, "HISS": -0.83, "r²SCAN": -0.82}, {"member": "Br", "note": "The stack was built round an H atom at this site, so a larger passivant may have less room than one that was there as the insulator grew.", "HSE06": -0.17, "HISS": -0.33, "r²SCAN": -0.31}, {"member": "Cl", "note": "The stack was built round an H atom at this site, so a larger passivant may have less room than one that was there as the insulator grew.", "HSE06": -1.06, "HISS": -1.24, "r²SCAN": -1.19}, {"member": "F", "note": "The stack was built round an H atom at this site, so a larger passivant may have less room than one that was there as the insulator grew.", "HSE06": -4.66, "HISS": -4.95, "r²SCAN": -4.75}, {"member": "H", "HSE06": -0.7, "HISS": -0.77, "r²SCAN": -0.63}, {"member": "NH₂", "note": "The stack was built round an H atom at this site, so a larger passivant may have less room than one that was there as the insulator grew. In HSE06 the passivant isn't only a cap, as it also bonds to other atoms: in charge 0, Si118. Such a charge's energies aren't those of one bond.", "HSE06": -1.29, "HISS": -1.49, "r²SCAN": -1.29}, {"member": "O", "note": "The stack was built round an H atom at this site, so a larger passivant may have less room than one that was there as the insulator grew. In HSE06 the passivant isn't only a cap, as it also bonds to other atoms: in charge +1, 0 and −1, Si118. Such a charge's energies aren't those of one bond. With the passivant: In HSE06's charge +1, 0 and −1 the defect's rebonding has left Si112 short of a bond, about 5 Å away and 1.0 Å into the Si from interface 1, Si(001) under Si₄O₅N₂. In charge 0 an unpaired electron is centred there. A carrier on such an atom counts as staying at the defect, but the place given and the model of the images don't follow it there. ", "HSE06": -3.66, "HISS": -4.0, "r²SCAN": -3.81}, {"member": "OH", "note": "The stack was built round an H atom at this site, so a larger passivant may have less room than one that was there as the insulator grew.", "HSE06": -3.71, "HISS": -4.01, "r²SCAN": -3.74}, {"member": "P in place of the Si", "note": "With the passivant: In HSE06 these atoms have left their sites in the clean stack, by up to 1.6 Å: in charge 0 and −1, P237. The energies and levels of such a charge include that rearrangement.", "HSE06": 0.45, "HISS": 0.57, "r²SCAN": 0.64}, {"member": "S", "note": "At mid-gap HSE06 has the charge 0 when bare, and −1 with the passivant. The stack was built round an H atom at this site, so a larger passivant may have less room than one that was there as the insulator grew. In HSE06 the passivant isn't only a cap, as it also bonds to other atoms: in charge +1, Si118; in charge −1, Si155. Such a charge's energies aren't those of one bond. With the passivant: In HSE06's charge +1 the defect's rebonding has left Si112 short of a bond, about 6 Å away and 1.4 Å into the Si from interface 1, Si(001) under Si₄O₅N₂. A carrier on such an atom counts as staying at the defect, but the place given and the model of the images don't follow it there. ", "HSE06": 0.35, "HISS": 0.39, "r²SCAN": 0.22}, {"member": "SH", "note": "The stack was built round an H atom at this site, so a larger passivant may have less room than one that was there as the insulator grew.", "HSE06": 0.22, "HISS": 0.05, "r²SCAN": 0.22}, {"member": "Sb in place of the Si", "note": "With the passivant: In HSE06 these atoms have left their sites in the clean stack, by up to 1.6 Å: in charge −1, Sb237. The energies and levels of such a charge include that rearrangement.", "HSE06": 2.48, "HISS": 2.66, "r²SCAN": 2.52}], "agreement": {"margin": 0.05, "all methods": {"on_each_member's_sign": {"agree": 13, "disagree": 0, "too_close_to_tell": 1}, "on_each_pair's_order": {"agree": 88, "disagree": 0, "too_close_to_tell": 3}}, "HISS against HSE06": {"on_each_member's_sign": {"agree": 13, "disagree": 0, "too_close_to_tell": 1}, "on_each_pair's_order": {"agree": 89, "disagree": 0, "too_close_to_tell": 2}, "mean_difference": -0.0836, "mean_absolute_difference_as_percent_of_the_mean_size": 10.6, "mean_absolute_difference_in_changes_between_members_as_percent_of_their_mean_size": 9.0}, "r²SCAN against HSE06": {"on_each_member's_sign": {"agree": 14, "disagree": 0}, "on_each_pair's_order": {"agree": 88, "disagree": 0, "too_close_to_tell": 3}, "mean_difference": -0.00571, "mean_absolute_difference_as_percent_of_the_mean_size": 5.3, "mean_absolute_difference_in_changes_between_members_as_percent_of_their_mean_size": 5.5}}}, {"quantity": "the level 0/−1 with the passivant, in eV over the valence edge of Si", "methods_and_checks": ["Plane-wave PAW DFT, with waves that fade out about a cutoff of 510 eV and end at 561, the one k-point (¼, ¼, ¼) and 0.01 eV of Gaussian smearing. The meta-GGA r²SCAN and the screened hybrid HSE06 each relaxed all the atoms, at a fixed lattice. The learned potential PET-MAD proposed the forms. Each defect is in its lowest held charge, and a group such as OH is whole unless a note says otherwise. A layer's band edges are calculated apart, in the same functional on a k-mesh, and lined up by the potential at its inner atoms. They are the bulk material's, and lack a thin layer's confinement, though a monolayer's are those of the lone sheet. A crystal's have r²SCAN's shift from spin–orbit coupling, which nothing else has, and a glass's lie in the tails of its bands. Against 10 measured activation energies of H₂'s reaction with dangling bonds and of the H's loss, with zero-point terms, HSE06 was 0.35 eV off on average (16% of their size). That missed our marks, but beat predicting no change between like cases. The others' mean misses were: HISS 0.36 eV (17%), r²SCAN 0.39 eV (18%). At the Si and Ge of a channel, its barriers counted from H₂ in the gas were on average 0.33 eV too low (21%), and its energies to free an H atom 0.48 eV too high (18%). Some of the measured barriers count from H₂ dissolved in the oxide, which could move that first error by 0.1 eV (6%) either way. Those are all in Si, SiGe, SiC or SiO₂, and no other material's, passivant's or step's energy was checked. r²SCAN's anharmonic X–H stretches were on average 2.6% from 12 measured ones, some of them on free surfaces. That failed our check, as it did no better between like cases than predicting no change. Against 10 measured levels of dangling bonds at Si and SiC under SiO₂, HSE06 was 0.58 eV off on average (28% of the gap). That failed our check, as it did no better between like cases than predicting no change. On Si its +1/0 levels were on average 0.31 eV too low (28%), and its 0/−1 levels 0.13 eV too high (12%). On SiC those of a C adatom over a second-layer C, which may not be the measured centre, were 2.01 eV too high (62%). Against 46 measured levels of main-group defects in bulk crystals, placed in the middle of such stacks' channels, HSE06 gave a value for 43, and was 0.13 eV off on average (7% of the gap). That missed our marks, but beat predicting no change between like cases. Against 24 measured levels of transition metals placed likewise, HSE06 was 0.18 eV off on average (13% of the gap). That passed our check. Against 9 measured levels in insulators, which are less surely assigned, HSE06 gave a value for 7, and was 0.54 eV off on average (8% of the insulator's calculated gap), mostly too low. That missed our marks, but beat predicting no change between like cases. Against 36 measured valence offsets at insulators, HSE06 was 0.73 eV off on average (36% of their size), mostly too low. That missed our marks, but beat predicting no change between like cases. HSE06's isotropic hyperfine couplings were a median of 22% from 9 measured ones. That missed our marks, but beat predicting no change between like cases."], "members": [{"member": "As in place of the Si", "HSE06": 1.23, "HISS": 1.3, "TASK": 0.98, "r²SCAN": 0.81}, {"member": "O", "note": "The stack was built round an H atom at this site, so a larger passivant may have less room than one that was there as the insulator grew. In HSE06 the passivant isn't only a cap, as it also bonds to other atoms: in charge +1, 0 and −1, Si118. Such a charge's energies aren't those of one bond. With the passivant: In HSE06's charge +1, 0 and −1 the defect's rebonding has left Si112 short of a bond, about 5 Å away and 1.0 Å into the Si from interface 1, Si(001) under Si₄O₅N₂. In charge 0 an unpaired electron is centred there. A carrier on such an atom counts as staying at the defect, but the place given and the model of the images don't follow it there. ", "HSE06": 0.98, "HISS": 1.3, "TASK": 0.84, "r²SCAN": 0.74}, {"member": "P in place of the Si", "note": "With the passivant: In HSE06 these atoms have left their sites in the clean stack, by up to 1.6 Å: in charge 0 and −1, P237. The energies and levels of such a charge include that rearrangement.", "HSE06": 2.26, "HISS": 2.41, "TASK": 2.05, "r²SCAN": 1.84}, {"member": "Sb in place of the Si", "note": "With the passivant: In HSE06 these atoms have left their sites in the clean stack, by up to 1.6 Å: in charge −1, Sb237. The energies and levels of such a charge include that rearrangement.", "HSE06": 1.49, "HISS": 1.61, "TASK": 1.27, "r²SCAN": 1.07}], "agreement": {"margin": 0.05, "HISS against HSE06": {"on_each_member's_sign": {"agree": 4, "disagree": 0}, "on_each_pair's_order": {"agree": 5, "disagree": 0, "too_close_to_tell": 1}, "mean_difference": 0.165, "mean_absolute_difference_as_percent_of_the_mean_size": 11.1, "mean_absolute_difference_in_changes_between_members_as_percent_of_their_mean_size": 19.0}, "TASK against HSE06": {"on_each_member's_sign": {"agree": 4, "disagree": 0}, "on_each_pair's_order": {"agree": 6, "disagree": 0}, "mean_difference": -0.205, "mean_absolute_difference_as_percent_of_the_mean_size": 13.8, "mean_absolute_difference_in_changes_between_members_as_percent_of_their_mean_size": 8.3}, "r²SCAN against HSE06": {"on_each_member's_sign": {"agree": 4, "disagree": 0}, "on_each_pair's_order": {"agree": 6, "disagree": 0}, "mean_difference": -0.375, "mean_absolute_difference_as_percent_of_the_mean_size": 25.2, "mean_absolute_difference_in_changes_between_members_as_percent_of_their_mean_size": 13.2}}}, {"quantity": "the binding energy against the free atoms or radicals, in eV, with the Fermi level at mid-gap in Si", "methods_and_checks": ["Plane-wave PAW DFT, with waves that fade out about a cutoff of 510 eV and end at 561, the one k-point (¼, ¼, ¼) and 0.01 eV of Gaussian smearing. The meta-GGA r²SCAN and the screened hybrid HSE06 each relaxed all the atoms, at a fixed lattice. The learned potential PET-MAD proposed the forms. Each defect is in its lowest held charge, and a group such as OH is whole unless a note says otherwise. A layer's band edges are calculated apart, in the same functional on a k-mesh, and lined up by the potential at its inner atoms. They are the bulk material's, and lack a thin layer's confinement, though a monolayer's are those of the lone sheet. A crystal's have r²SCAN's shift from spin–orbit coupling, which nothing else has, and a glass's lie in the tails of its bands. Against 10 measured activation energies of H₂'s reaction with dangling bonds and of the H's loss, with zero-point terms, HSE06 was 0.35 eV off on average (16% of their size). That missed our marks, but beat predicting no change between like cases. The others' mean misses were: HISS 0.36 eV (17%), r²SCAN 0.39 eV (18%). At the Si and Ge of a channel, its barriers counted from H₂ in the gas were on average 0.33 eV too low (21%), and its energies to free an H atom 0.48 eV too high (18%). Some of the measured barriers count from H₂ dissolved in the oxide, which could move that first error by 0.1 eV (6%) either way. Those are all in Si, SiGe, SiC or SiO₂, and no other material's, passivant's or step's energy was checked. r²SCAN's anharmonic X–H stretches were on average 2.6% from 12 measured ones, some of them on free surfaces. That failed our check, as it did no better between like cases than predicting no change. Against 10 measured levels of dangling bonds at Si and SiC under SiO₂, HSE06 was 0.58 eV off on average (28% of the gap). That failed our check, as it did no better between like cases than predicting no change. On Si its +1/0 levels were on average 0.31 eV too low (28%), and its 0/−1 levels 0.13 eV too high (12%). On SiC those of a C adatom over a second-layer C, which may not be the measured centre, were 2.01 eV too high (62%). Against 46 measured levels of main-group defects in bulk crystals, placed in the middle of such stacks' channels, HSE06 gave a value for 43, and was 0.13 eV off on average (7% of the gap). That missed our marks, but beat predicting no change between like cases. Against 24 measured levels of transition metals placed likewise, HSE06 was 0.18 eV off on average (13% of the gap). That passed our check. Against 9 measured levels in insulators, which are less surely assigned, HSE06 gave a value for 7, and was 0.54 eV off on average (8% of the insulator's calculated gap), mostly too low. That missed our marks, but beat predicting no change between like cases. Against 36 measured valence offsets at insulators, HSE06 was 0.73 eV off on average (36% of their size), mostly too low. That missed our marks, but beat predicting no change between like cases. HSE06's isotropic hyperfine couplings were a median of 22% from 9 measured ones. That missed our marks, but beat predicting no change between like cases."], "members": [{"member": "Br", "note": "The stack was built round an H atom at this site, so a larger passivant may have less room than one that was there as the insulator grew.", "HSE06": 1.31, "HISS": 1.39, "r²SCAN": 1.46}, {"member": "Cl", "note": "The stack was built round an H atom at this site, so a larger passivant may have less room than one that was there as the insulator grew.", "HSE06": 2.37, "HISS": 2.45, "r²SCAN": 2.48}, {"member": "F", "note": "The stack was built round an H atom at this site, so a larger passivant may have less room than one that was there as the insulator grew.", "HSE06": 5.44, "HISS": 5.6, "r²SCAN": 5.6}, {"member": "H", "HSE06": 2.96, "HISS": 3.03, "r²SCAN": 2.96}, {"member": "NH₂", "note": "The stack was built round an H atom at this site, so a larger passivant may have less room than one that was there as the insulator grew. In HSE06 the passivant isn't only a cap, as it also bonds to other atoms: in charge 0, Si118. Such a charge's energies aren't those of one bond.", "HSE06": 2.77, "HISS": 2.84, "r²SCAN": 2.78}, {"member": "O", "note": "The stack was built round an H atom at this site, so a larger passivant may have less room than one that was there as the insulator grew. In HSE06 the passivant isn't only a cap, as it also bonds to other atoms: in charge +1, 0 and −1, Si118. Such a charge's energies aren't those of one bond. With the passivant: In HSE06's charge +1, 0 and −1 the defect's rebonding has left Si112 short of a bond, about 5 Å away and 1.0 Å into the Si from interface 1, Si(001) under Si₄O₅N₂. In charge 0 an unpaired electron is centred there. A carrier on such an atom counts as staying at the defect, but the place given and the model of the images don't follow it there. ", "HSE06": 6.38, "HISS": 6.53, "r²SCAN": 6.63}, {"member": "OH", "note": "The stack was built round an H atom at this site, so a larger passivant may have less room than one that was there as the insulator grew.", "HSE06": 4.1, "HISS": 4.24, "r²SCAN": 4.19}, {"member": "S", "note": "At mid-gap HSE06 has the charge 0 when bare, and −1 with the passivant. The stack was built round an H atom at this site, so a larger passivant may have less room than one that was there as the insulator grew. In HSE06 the passivant isn't only a cap, as it also bonds to other atoms: in charge +1, Si118; in charge −1, Si155. Such a charge's energies aren't those of one bond. With the passivant: In HSE06's charge +1 the defect's rebonding has left Si112 short of a bond, about 6 Å away and 1.4 Å into the Si from interface 1, Si(001) under Si₄O₅N₂. A carrier on such an atom counts as staying at the defect, but the place given and the model of the images don't follow it there. ", "HSE06": 2.49, "HISS": 2.3, "r²SCAN": 2.72}, {"member": "SH", "note": "The stack was built round an H atom at this site, so a larger passivant may have less room than one that was there as the insulator grew.", "HSE06": 1.13, "HISS": 1.18, "r²SCAN": 1.22}], "agreement": {"margin": 0.05, "all methods": {"on_each_member's_sign": {"agree": 9, "disagree": 0}, "on_each_pair's_order": {"agree": 35, "disagree": 1}}, "HISS against HSE06": {"on_each_member's_sign": {"agree": 9, "disagree": 0}, "on_each_pair's_order": {"agree": 35, "disagree": 1}, "mean_difference": 0.0678, "mean_absolute_difference_as_percent_of_the_mean_size": 3.4, "mean_absolute_difference_in_changes_between_members_as_percent_of_their_mean_size": 5.0}, "r²SCAN against HSE06": {"on_each_member's_sign": {"agree": 9, "disagree": 0}, "on_each_pair's_order": {"agree": 36, "disagree": 0}, "mean_difference": 0.121, "mean_absolute_difference_as_percent_of_the_mean_size": 3.8, "mean_absolute_difference_in_changes_between_members_as_percent_of_their_mean_size": 5.0}}}]}